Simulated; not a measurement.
{"formula": "Y4NS3", "space_group": "I4/mmm", "property": "optical response and colour of a metal", "method": {"name": "r²SCAN", "program": "dft", "known_error": "In our tests on 21 metals, its reflectance near 633 nm missed the measured one by 4 percentage points in the median, but by 19 to 28 in copper, TiN and AuAl₂, and in an earlier test by 38 in VN."}, "notes": ["The spectrum is that of independent particles, without local fields or spin–orbit coupling. The free electrons' damping isn't calculated, but taken as 0.1 eV. The transitions between bands are smeared by 0.1 eV, and their lifetimes, which would smooth peaks and dips, are left out.", "A reflectance is a flat surface's at normal incidence, and the colour is that of its mirror reflection in daylight. They and ε are means over polarisations. The film is free-standing and has that mean ε, and the sunlight is AM1.5G. The sphere is far smaller than the wavelength, and a value for a range is a mean over photon energy. The dip is the lowest clear local minimum from 390 to 750 nm, and its place is only rough.", "The lowest plasmon is taken as the first energy at which ε₁ rises through zero with an ε₂ under 2, or under 5 if that zero is sharp. The strongest peak of energy loss can lie far higher."], "structure": {"cell": {"a": 5.409, "c": 10.765}, "sites": [["Y", "4c", 0, 0.5, 0], ["Y", "4e", 0, 0, 0.2182], ["N", "2a", 0, 0, 0], ["S", "2b", 0, 0, 0.5], ["S", "4d", 0, 0.5, 0.25]], "relaxed_in": "r²SCAN", "starting_structure": "a calculated one from the Open Quantum Materials Database"}, "values": {"unscreened_plasma_energy_of_free_electrons_eV": 5.28, "least_unscreened_plasma_energy_over_polarisations_eV": 4.02, "polarisation_of_plasmon_and_onset": "across c", "lowest_plasmon_eV": 2.52, "interband_onset_eV": null, "width_of_clear_window_above_plasmon_eV": 0.52, "reflectance_percent": {"450 nm": 7, "550 nm": 55, "633 nm": 77, "650 nm": 79}, "permittivity_at_633_nm": {"ε1": -4.6, "ε2": 1.7}, "dip_in_reflectance": {"wavelength_nm": 420, "reflectance_percent": 6}, "interband_ε2": {"0.5 eV": 51, "0.75 eV": 24, "1 eV": 8.1, "1.25 eV": 4.1, "1.5 eV": 2.4, "2 eV": 1.3, "3 eV": 1.0, "5 eV": 4.7}, "plasmonic_quality_−ε1/ε2_at_633_nm": 2.7, "colour_CIELAB": {"L*": 79, "a*": 6, "b*": 69, "C*": 69}, "sunlight_absorbed_by_an_opaque_piece_percent": 32, "daylight_through_a_10_nm_film_percent": 83, "width_of_hyperbolic_range_eV": 0.0, "absorption_of_a_small_sphere_in_water_um2_per_um3": {"400 to 700 nm": 48, "700 to 1350 nm": 5.0}, "mean_interband_ε2_from_800_to_2500_nm": 16}, "ground_state": {"method": "r²SCAN", "program": "dft", "energy_above_hull_meV_per_atom": 99, "magnetic_order": "none"}, "notes_on_the_results": {"notes": ["The free electrons' plasma energy is 5.28 eV (5.8 across c and 4.0 along c). The plasmon is given for light polarised across c, where the crystal conducts best. With the transitions between bands, the lowest plasmon lies at 2.52 eV, where that polarisation's ε₁ rises through zero and ε₂, with the free electrons' part, is 1.1. By axis, the lowest plasmons are: 2.52 eV across c and 2.66 eV along c.", "For light polarised across c, the ε₂ of the transitions between bands is already over 1 at 0.3 eV, the lowest energy that is looked at, so no onset is given. But it falls under 1 higher up. Counting only energies below 5 eV, it stays there longest from 2.19 eV, and that stretch ends at 3.04 eV. It stays under 1 from the plasmon up to 3.04 eV, which is a clear window of 0.52 eV.", "At 633 nm, depending on the polarisation, it reflects 78% across c and 74% along c, a contrast of 4 points.", "Between 0.5 and 5 eV, a small sphere of it in water absorbs with its most prominent peak at 2.06 eV, where its cross-section for each volume is 137 μm² per μm³ and ε is −3.3 + 1.4i for the polarisation that absorbs most. The sphere's plasmon needs ε₁ near −3.5 and a small ε₂.", "From 2.53 eV to 2.66 eV, ε₁ is negative for one polarisation and positive for another, and that is the widest of several such stretches. But to count as hyperbolic it has to be larger in size than ε₂ in both, and no such range is 0.05 eV wide. Within that stretch it comes nearest at 2.57 eV, where ε is 0.28 + 1.1i across c and −0.42 + 1.9i along c."]}, "run_times": {"this_property": ["r²SCAN single point with independent-particle optics (8 atoms, 392 k-points, 196-point k-mesh for the optics, 102 bands, k·p interpolation between the k-points): 65 s on 4 vCPUs (Intel Xeon)."]}}